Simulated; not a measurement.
{"series": "Li through openings in monolayer 1H-MoSe₂", "what_changes": "the opening", "about": "These values are gathered from the members' own records, and the series may have further members that aren't given here. A pair of members is compared in the methods that have both. The methods disagree on it if two put it in opposite orders, each by more than any stated margin, and it's otherwise too close to tell if one is within that margin. Signs are counted likewise. A percentage is null where the mean size is within the margin. Agreement between methods doesn't show that they're right.", "quantities": [{"quantity": "the barrier for one neutral atom to pass through, from where it lands on the upper face (0 where it falls into the opening; a low one can hide a deep trap, as it leaves out the energy to get away), in eV", "methods_and_checks": ["Plane-wave PAW DFT in our DFT code, on a neutral, free-standing sheet. r²SCAN+rVV10 (in TaS₂ and NbS₂, rev-vdW-DF2) relaxed the minima and paths, which the learned potential PET-MAD-S 1.6 proposed, and the other functionals are single points at its structures. The barriers are unchecked, as we found no measured one for a metal's passage through a known opening. Against related measurements, mostly on supported sheets or bulk crystals, r²SCAN+rVV10 missed two of our marks. Taking a top under the free atom's energy plus 0.3 eV as passable, it gave 4 of 5 reported outcomes (3 of them inferred with DFT's help), but not the only one that was blocked, Au at bilayer silica. For K on graphene it gave a binding 46% (0.46 eV) stronger, and a height just over 7% lower, than those on graphite, against marks of 25% and 7%. It met our marks on 6 bond lengths in graphene's holes (1.2% off on average; 4 are EXAFS fits of N-doped carbon powders) and on adatoms' sites and magnetism (5 of 6 right, but not Co's site). The search can miss a lower path or minimum. A second one, with other random starts and twice the effort, moved 5 of 58 random cases' barriers by over 0.1 eV: one down by 0.4 eV (53%), and four up by 8 to 14%. Another learned potential led DFT to a barrier over 0.1 eV lower in 2 of 27 (by 4 to 5%), and to such a deeper minimum in 1 of 28 (by 7% of its binding). Cells about twice as large moved 10 barriers by 0.05 eV on average (1.5% of their mean, but 45% of the smallest), and their binding energies by up to 7%, though the cases that depend most on the k-mesh weren't among them. In 4 cases VASP, on the same structures, differed by up to 0.02 eV in the barrier (at most 8%) and up to 0.13 eV in the binding energy (29% of that one)."], "members": [{"member": "O in place of one Se of the upper face", "r²SCAN+rVV10": 3.75, "HSE06+rVV10": 3.47, "rev-vdW-DF2": 3.88, "RPBE": 3.7}, {"member": "no defect", "r²SCAN+rVV10": 2.74, "HSE06+rVV10": 2.45, "rev-vdW-DF2": 2.84, "RPBE": 2.73}, {"member": "one Mo vacancy", "note": "From above the atom relaxes as far as it does from below, so no barrier was found on the way in. What holds it back is the depth of its minimum. Another drop stopped further out, at a height of 3.2 Å and 1.2 eV higher in r²SCAN+rVV10, and the hop in from there wasn't climbed. In r²SCAN+rVV10 the opening holds the atom 2.4 eV more tightly than the perfect sheet does, so getting away costs more than passing.", "r²SCAN+rVV10": 0.0}, {"member": "one Se vacancy in the upper face", "note": "The top is a crossing of two electronic states, and not a smooth saddle. Other functionals would put that crossing elsewhere, so their single points there are probably too low.", "r²SCAN+rVV10": 3.65, "HSE06+rVV10": 3.44, "rev-vdW-DF2": 3.79, "RPBE": 3.76}, {"member": "two Se vacancies, one in each face and as close as they can be", "r²SCAN+rVV10": 3.75, "HSE06+rVV10": 3.49, "rev-vdW-DF2": 3.98, "RPBE": 3.92}, {"member": "a vacancy of one Mo and three of its Se neighbours (cut from the upper face)", "note": "In r²SCAN+rVV10 the opening holds the atom 1.1 eV more tightly than the perfect sheet does, so getting away costs more than passing.", "r²SCAN+rVV10": 0.26, "HSE06+rVV10": 0.28, "rev-vdW-DF2": 0.25, "RPBE": 0.2}, {"member": "two neighbouring empty Se columns", "note": "In r²SCAN+rVV10 the cell's moment is 1 μB at the upper landing and 3 at the top, so the barrier assumes that the spin changes freely on the way.", "r²SCAN+rVV10": 1.3, "HSE06+rVV10": 0.86, "rev-vdW-DF2": 1.41, "RPBE": 1.33}, {"member": "a vacancy of one Mo and all its six Se neighbours", "note": "A negative barrier means that those single points put the top's structure under the landing's, so that they show no barrier at that structure. In r²SCAN+rVV10 the cell's moment is 1 μB at the upper landing and 5 at the top, so the barrier assumes that the spin changes freely on the way. In r²SCAN+rVV10 the opening holds the atom 1.7 eV more tightly than the perfect sheet does, so getting away costs more than passing. The top is a crossing of two electronic states, and not a smooth saddle. Other functionals would put that crossing elsewhere, so their single points there are probably too low. ", "r²SCAN+rVV10": -0.02, "HSE06+rVV10": -0.14, "rev-vdW-DF2": 0.04, "RPBE": 0.05}], "agreement": {"margin": 0.1, "all methods": {"on_each_member's_sign": {"agree": 6, "disagree": 0, "too_close_to_tell": 1}, "on_each_pair's_order": {"agree": 18, "disagree": 0}}, "HSE06+rVV10 against r²SCAN+rVV10": {"on_each_member's_sign": {"agree": 6, "disagree": 0, "too_close_to_tell": 1}, "on_each_pair's_order": {"agree": 18, "disagree": 0}, "mean_difference": -0.226, "mean_absolute_difference_as_percent_of_the_mean_size": 10.5, "mean_absolute_difference_in_changes_between_members_as_percent_of_their_mean_size": 8.7}, "rev-vdW-DF2 against r²SCAN+rVV10": {"on_each_member's_sign": {"agree": 6, "disagree": 0, "too_close_to_tell": 1}, "on_each_pair's_order": {"agree": 18, "disagree": 0}, "mean_difference": 0.109, "mean_absolute_difference_as_percent_of_the_mean_size": 5.0, "mean_absolute_difference_in_changes_between_members_as_percent_of_their_mean_size": 4.4}, "RPBE against r²SCAN+rVV10": {"on_each_member's_sign": {"agree": 6, "disagree": 0, "too_close_to_tell": 1}, "on_each_pair's_order": {"agree": 18, "disagree": 0}, "mean_difference": 0.0371, "mean_absolute_difference_as_percent_of_the_mean_size": 3.2, "mean_absolute_difference_in_changes_between_members_as_percent_of_their_mean_size": 5.3}}}, {"quantity": "the atom's binding energy in the deepest minimum that was found at the opening with the sheet's atoms in their places, from the free atom (positive where it binds), in eV", "methods_and_checks": ["Plane-wave PAW DFT in our DFT code, on a neutral, free-standing sheet. r²SCAN+rVV10 (in TaS₂ and NbS₂, rev-vdW-DF2) relaxed the minima and paths, which the learned potential PET-MAD-S 1.6 proposed, and the other functionals are single points at its structures. The barriers are unchecked, as we found no measured one for a metal's passage through a known opening. Against related measurements, mostly on supported sheets or bulk crystals, r²SCAN+rVV10 missed two of our marks. Taking a top under the free atom's energy plus 0.3 eV as passable, it gave 4 of 5 reported outcomes (3 of them inferred with DFT's help), but not the only one that was blocked, Au at bilayer silica. For K on graphene it gave a binding 46% (0.46 eV) stronger, and a height just over 7% lower, than those on graphite, against marks of 25% and 7%. It met our marks on 6 bond lengths in graphene's holes (1.2% off on average; 4 are EXAFS fits of N-doped carbon powders) and on adatoms' sites and magnetism (5 of 6 right, but not Co's site). The search can miss a lower path or minimum. A second one, with other random starts and twice the effort, moved 5 of 58 random cases' barriers by over 0.1 eV: one down by 0.4 eV (53%), and four up by 8 to 14%. Another learned potential led DFT to a barrier over 0.1 eV lower in 2 of 27 (by 4 to 5%), and to such a deeper minimum in 1 of 28 (by 7% of its binding). Cells about twice as large moved 10 barriers by 0.05 eV on average (1.5% of their mean, but 45% of the smallest), and their binding energies by up to 7%, though the cases that depend most on the k-mesh weren't among them. In 4 cases VASP, on the same structures, differed by up to 0.02 eV in the barrier (at most 8%) and up to 0.13 eV in the binding energy (29% of that one)."], "members": [{"member": "O in place of one Se of the upper face", "r²SCAN+rVV10": 2.17, "HSE06+rVV10": 2.21, "rev-vdW-DF2": 1.97, "RPBE": 1.6}, {"member": "no defect", "r²SCAN+rVV10": 1.6, "HSE06+rVV10": 1.63, "rev-vdW-DF2": 1.4, "RPBE": 1.08}, {"member": "one Mo vacancy", "r²SCAN+rVV10": 4.02, "HSE06+rVV10": 4.09, "rev-vdW-DF2": 3.84, "RPBE": 3.61}, {"member": "one Se vacancy in the upper face", "note": "The top is a crossing of two electronic states, and not a smooth saddle. Other functionals would put that crossing elsewhere, so their single points there are probably too low.", "r²SCAN+rVV10": 2.63, "HSE06+rVV10": 2.79, "rev-vdW-DF2": 2.4, "RPBE": 2.17}, {"member": "two Se vacancies, one in each face and as close as they can be", "r²SCAN+rVV10": 2.45, "HSE06+rVV10": 2.6, "rev-vdW-DF2": 2.25, "RPBE": 2.01}, {"member": "a vacancy of one Mo and three of its Se neighbours (cut from the upper face)", "r²SCAN+rVV10": 2.75, "HSE06+rVV10": 2.91, "rev-vdW-DF2": 2.59, "RPBE": 2.39}, {"member": "two neighbouring empty Se columns", "r²SCAN+rVV10": 3.09, "HSE06+rVV10": 2.97, "RPBE": 2.66}, {"member": "a vacancy of one Mo and all its six Se neighbours", "note": "The top is a crossing of two electronic states, and not a smooth saddle. Other functionals would put that crossing elsewhere, so their single points there are probably too low. ", "r²SCAN+rVV10": 3.27, "HSE06+rVV10": 3.15, "rev-vdW-DF2": 3.12, "RPBE": 3.01}]}]}